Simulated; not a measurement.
{"formula": "SiSe2", "space_group": "I4/mcm", "property": "quasiparticle band gap", "method": {"name": "G₀W₀ from r²SCAN, without phonons or spin–orbit coupling, but for the values that name the coupling", "program": "dft", "known_error": "In our tests on 44 semiconductors without heavy atoms, none an oxide, G₀W₀ from r²SCAN missed the measured band gap by 0.15 eV on average, and was more often too wide."}, "notes": ["For the gap with spin–orbit coupling, each band edge is moved as the coupling moves it in r²SCAN.", "Excitons absorb light below this gap: by some tens of meV in a covalent semiconductor, by up to several tenths of an eV in an oxide, and by 1 to 4 eV where molecular ions or separate groups, such as NO₂⁻ or VO₄³⁻, hold them.", "The DFT code gives the quasiparticle levels, and our own scripts extrapolate them in plane waves and k-points and interpolate them onto a denser mesh of k-points.", "Coordinates of k are in the reciprocal axes of the conventional cell."], "caution": "Some of these results are doubtful; see the notes after them.", "structure": {"cell": {"a": 7.822, "c": 5.91}, "sites": [["Si", "4b", 0, 0.5, 0.25], ["Se", "8h", 0.1573, 0.6573, 0]], "relaxed_in": "r²SCAN+rVV10", "starting_structure": "a calculated one from the Materials Project"}, "values": {"band_gap_eV": 3.4, "gap_type": "direct", "valence_top_at": "zone-boundary point k = (1, 0, 0)", "conduction_bottom_at": "zone-boundary point k = (1, 0, 0)", "least_direct_gap_eV": 3.4, "numerical_error_eV": 0.07, "quasiparticle_weight_at_valence_top": 0.78, "quasiparticle_weight_at_conduction_bottom": 0.8, "gap_between_the_same_states_in_r²SCAN_eV": 1.94, "gap_between_the_same_states_with_bare_exchange_eV": 8.3, "band_gap_with_spin_orbit_eV": 3.4, "least_direct_gap_with_spin_orbit_eV": 3.4}, "measured": ["Measured on SiSe2 (phase not stated): band gap 2.4 eV."], "ground_state": {"method": "r²SCAN+rVV10", "program": "dft", "energy_above_hull_meV_per_atom": 30, "band_gap_eV": 1.91, "magnetic_order": "none"}, "notes_on_the_results": {"notes": ["Those differ slightly, which adds to the error of any difference between the runs, and can by itself fail a check.", "G₀W₀ starts from r²SCAN without rVV10, whose gap on this structure is 1.94 eV.", "On 64 k-points, with the screening and the empty bands cut off at 100 eV, G₀W₀'s gap is an unconverged 3.27 eV. Extrapolating the mesh, from 24 and 64 points, changes that by 0.00 eV. Extrapolating the basis, by runs with harder PAW files and cutoffs of up to 260 eV on a coarser mesh, and by a remainder that is fitted to higher cutoffs in small cells, changes it by +0.13 eV. The numerical error is about ±0.07 eV, mostly from the basis.", "Spin–orbit coupling changes r²SCAN's gap by under 0.02 eV.", "The remaining notes are on the crystal's structure and ground state.", "The crystal lies 30 meV per atom above another structure of this formula, one built by analogy with a form of SiS₂, in space group P2_1/c, whose strongest bonds, judged by their lengths, form layers."]}, "run_times": {"this_property": ["G₀W₀@r²SCAN quasiparticle energies with their ground state, 3 runs (6 atoms, 446 bands, 100 eV screening cutoff): from 11 s (3 k-points) to 40 s (4×4×4 k-mesh) on 4 vCPUs (Intel Xeon), summing to 73 s.", "G₀W₀@r²SCAN quasiparticle energies with their ground state, 3 runs (6 atoms, 3 k-points): from 39 s (478 bands, 105 eV screening cutoff) to 6.8 min (1,757 bands, 260 eV screening cutoff) on 4 vCPUs (Intel Xeon), summing to 9.1 min.", "r²SCAN+rVV10 single point with band energies (6 atoms, 45 k-points, bands at 12 k-points): 10 s on 4 vCPUs (Intel Xeon).", "r²SCAN single point, 2 runs (6 atoms): 5 s (45 k-points) and 7 s (256 k-points) on 4 vCPUs (AMD EPYC).", "r²SCAN single point with band energies, 3 runs (6 atoms, 45 k-points): from 5 s (bands at 25 k-points) to 10 s (bands at 60 k-points) on 4 vCPUs (AMD EPYC), summing to 22 s.", "r²SCAN+SOC single point with band energies (6 atoms, 45 k-points, with a search for the band edges over many further k-points): 11 s on 16 vCPUs (AMD EPYC).", "Together these used 47 vCPU-minutes."]}}